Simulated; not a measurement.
{"formula": "Nb5AlP2", "space_group": "I4/mcm", "property": "relaxed structure and formation energy", "method": {"name": "r²SCAN", "program": "dft", "known_error": "On compounds other than oxides and halides in our tests, it missed measured formation enthalpies by 0.06 eV per atom and volumes by 1.6% on average. Its competing phases and elements may have used any of our builds. Put on one zero, their energies agreed within 0.13 meV per atom in nine of ten, but about one magnetic run in fifty ended in another state."}, "notes": ["A learned potential took the relaxation's first steps, and DFT finished it. No distortion of lower symmetry was looked for, except any that an order of spins or orbitals brings, so the crystal may be unstable against one.", "The hull is built from a list of measured and predicted phases of these elements, in the same method. Most of those were relaxed by a learned potential and then loosely by DFT, which in a few left the potential's cell as it was.", "In our tests the cohesive energies of 22 transition metals missed by 0.4 eV per atom on average, and a compound carries its elements' errors in proportion.", "The states at the Fermi level are averaged over about 0.1 eV.", "A label such as Nb1 counts that element's sites, in the structure's order.", "The formation energy is relative to bcc Nb, fcc Al and black P (measured enthalpies usually start from red P or else from white P, which lies higher).", "Our list of phases has no other structure of this formula, so none was compared."], "structure": {"cell": {"a": 6.629, "c": 11.722}, "sites": [["Nb", "4c", 0, 0, 0], ["Nb", "16l", 0.1591, 0.6591, 0.1434], ["Al", "4a", 0, 0, 0.25], ["P", "8h", 0.3624, 0.8624, 0]], "relaxed_in": "r²SCAN", "before_relaxation": {"source": "a guess, made by putting other elements into another crystal's structure, and relaxing or resizing it with learned potentials", "space_group": "I4/mcm", "cell": {"a": 6.581, "c": 11.894}, "sites": [["Nb", "4c", 0, 0, 0], ["Nb", "16l", 0.1607, 0.6607, 0.1437], ["Al", "4a", 0, 0, 0.25], ["P", "8h", 0.3623, 0.8623, 0]]}}, "values": {"formation_energy_eV_per_atom": -0.781, "energy_above_hull_meV_per_atom": 17, "cohesive_energy_eV_per_atom": 6.1, "band_gap_eV": 0.0, "states_at_fermi_level_per_eV_per_atom": 0.47, "unenhanced_sommerfeld_coefficient_mJ_per_K2_per_mol_of_atoms": 1.12, "density_g_per_cm3": 7.14, "volume_Å3_per_atom": 16.1, "magnetic_order": "none", "dimensions_of_bonding": 3, "is_polar": false, "nearest_neighbours_Å": {"Nb–P": 2.54, "Nb–Al": 2.79}, "neighbours": {"Nb1": "4 P at 2.57 Å, 2 Al at 2.93 Å and 8 Nb at 3.01 Å", "Nb2": "3 P (1 at 2.54 and 2 at 2.59 Å), 2 Al at 2.79 Å and 11 Nb at 2.98 to 3.53 Å", "Al": "10 Nb (8 at 2.79 and 2 at 2.93 Å)", "P": "8 Nb (2 at 2.54, 2 at 2.57 and 4 at 2.59 Å) and 1 P at 2.58 Å"}, "lowest_mixture_of_other_formulas": [{"formula": "Nb2P", "space_group": "Pmma", "share_of_atoms": 0.75, "formation_energy_eV_per_atom": -0.931, "structure_is_from": "the Materials Project"}, {"formula": "Nb2Al", "space_group": "P4_2/mnm", "share_of_atoms": 0.15, "formation_energy_eV_per_atom": -0.349, "structure_is_from": "the Materials Project"}, {"formula": "NbAl3", "space_group": "I4/mmm", "share_of_atoms": 0.1, "formation_energy_eV_per_atom": -0.481, "structure_is_from": "the Materials Project"}], "energy_above_that_mixture_meV_per_atom": 17}, "notes_on_the_results": {"notes": ["Through its 4 P, Nb1 shares edges with 8 Nb, and corners with 12 Nb (Nb–P–Nb 132 to 137°). Through its 3 P, Nb2 shares a face with 1 Nb, edges with 4 Nb, and corners with 10 Nb (Nb–P–Nb 87 to 143°). That count leaves out Al.", "The relaxed crystal is itself among the listed phases, one built by analogy with a form of Nb₅AlSi₂.", "No lower state came from starting with parallel spins."]}, "run_times": {"relaxation_and_ground_state": ["The learned potential PET-MAD, first guess at the structure, which DFT may not use (16 atoms): 10 s on 4 vCPUs (AMD EPYC).", "r²SCAN single point, 4 runs (16 atoms): from 8 s (147 k-points, light settings) to 14 s (147 k-points, spin-polarised, light settings) on 4 vCPUs (AMD EPYC), summing to 46 s.", "r²SCAN single point (16 atoms, 432 k-points): 10 s on 16 vCPUs (AMD EPYC).", "r²SCAN relaxation (16 atoms, 144 k-points, 5 steps): 9 s on 16 vCPUs (AMD EPYC).", "r²SCAN single point with band energies (16 atoms, 200 k-points, bands at 90 k-points): 11 s on 16 vCPUs (AMD EPYC).", "Together these used 12 vCPU-minutes."]}}